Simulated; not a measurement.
{"step": "Mo(Cp)* + H* → Mo* + CpH*", "abbreviations": {"CpH": "cyclopentadiene, C5H6", "Cp": "cyclopentadienyl, C5H5"}, "face": "Mo₅Si₃(110)", "about": "Part of a network of reactions for the thermal atomic layer deposition of Mo5Si3 on itself. The slab was cut from the crystal at rev-vdW-DF2's lattice (a = 9.661, c = 4.905 Å), and is 6.8 Å thick, with its lowest 39% of atoms held and Si outermost. In rev-vdW-DF2 it had the lowest surface energy of 18 endings of 3 low-index faces that aren't polar, each in its smallest cell, at chemical potentials midway between those of the film's equilibria with its two neighbouring solids. In rev-vdW-DF2's tests of this slab with Cl, CO and an adatom, a finer k-mesh than the energies' moved an energy of adsorption by up to 0.01 eV (0.7%), a wider cell (where the site was the same) by 0.010 eV (0.5%), and more held layers by 0.11 eV (5.8%), where the percentages are of those energies' mean size.", "method": "Plane-wave PAW DFT in our DFT code. rev-vdW-DF2 made the structures and vibrations, from starts that learned potentials proposed, and r²SCAN+rVV10, optB88-vdW and RPBE are single points on those structures. optB88-vdW is close kin to rev-vdW-DF2, so their agreement shows little, and RPBE has no dispersion, so it binds large fragments too weakly. A star marks what is adsorbed. Each fragment is alone in its cell on a clean face, where a film that grows is crowded and rough. Energies are electronic, with no zero-point energy unless they say so. The slab is Mo30Si24, with its lowest 21 atoms held, in a cell of 1.01 nm² by 25 Å, with a dipole correction. Its k-mesh is 2×2 shifted for structures and 3×3 for energies, which are extrapolated from a Gaussian smearing of 0.2 eV. Each energy had a search for lower electronic states. rev-vdW-DF2's also tested for a magnet, and the other methods have spin only where it found one. Wavenumbers are with the slab held still, so by the reduced mass the stretch of a bond to one of its atoms is too low, by up to about half where that atom is much the lighter. Reactants and products are each at their lowest found, and apart, from runs that aren't among those timed here. Atoms count as bonded within 1.22 times the sum of their covalent radii plus 0.1 Å, and hollows of different stacking aren't told apart.", "search": "The learned potential PET-MAD began 64 scans, and refined the lowest. Another learned potential climbed from 32 copies of the lowest tops. DFT tried 1 of the lowest paths, and a lower one may exist. Moves between sites and conformers are taken to be faster than the step. One calculator jumped between all these structures, which is the likely cause of any warning on its trajectory's energy.", "known_errors": ["Against 15 barriers of small molecules on Ru, Rh, Ir and NiAl, derived from measurements (three are those of functionals that match molecular beams, one of them RPBE), the mean absolute error was 0.41 eV (46% of the mean size) in rev-vdW-DF2, 0.50 (55%) in r²SCAN+rVV10, 0.35 (39%) in optB88-vdW and 0.16 (18%) in RPBE. On average rev-vdW-DF2 put the 7 from the gas 0.56 eV (77%) too low, the 5 splittings on the surface 0.29 eV (31%) too low and the 3 recombinations 0.28 eV (22%) too high. In rev-vdW-DF2, 29 differences between them of over 0.2 eV (0.87 on average) were 58% off, and 86% had the right sign. So rev-vdW-DF2 missed our pass mark (0.2 eV and 25%, with differences under 50% off and 85% right in sign). RPBE met it. Trends between faces are barely tested. No measured case had a halogen, a precursor or a large ligand, or was on Mo or a silicide.", "In all 26 whole reactions that were checked against tabulated enthalpies (of metal halides, carbonyls and RuO₄), all four methods put the way from the gaseous precursor to the film too far uphill, by a mean 1.6 to 1.9 eV a molecule (47% to 57% of the mean size). Their spread doesn't show this error, and how it's shared among the steps is unknown.", "A random 162 steps were searched again on PET-MAD alone, about three times as hard and from another seed. In rev-vdW-DF2 its top was over 0.1 eV lower (about 14% of a typical barrier) in 24, and that much higher in 11. Only 10 of the lower ones were converged saddles that lead to the products, and those were at most 0.5 eV lower.", "As a test of the program alone, VASP made r²SCAN+rVV10 single points on the same structures for 1099 steps of smaller fragments without spin. Its barriers differed from our DFT code's by a mean 0.004 eV (0.6% of their mean size), and by at most 0.03."], "outcome": "The top is a saddle that was converged on DFT's forces, with a negative curvature along its mode. DFT relaxations from its two sides gave the structures before and after it. Those could stop at 0.05 eV/Å, so either may be a shelf and no true minimum.", "top_above_the_reactants_eV": {"rev-vdW-DF2": 3.69, "r²SCAN+rVV10": 3.92, "optB88-vdW": 3.65, "RPBE": 3.73, "range": "0.27 eV, 7% of their mean size (0.27 eV without RPBE)"}, "reaction_energy_eV": {"rev-vdW-DF2": 2.25, "r²SCAN+rVV10": 2.33, "optB88-vdW": 2.26, "RPBE": 2.42, "range": "0.17 eV, 7% of their mean size (0.08 eV without RPBE)", "signs": "agree"}, "rates": {"about": "By transition-state theory, at kT/h over the highest in free energy of the top and the two sides, with no tunnelling, diffusion or count of equivalent paths. Where two fragments meet, a constant is per site, and is to be multiplied by both coverages. The adsorbate's atoms vibrate harmonically on a rigid slab, with imaginary modes and those under 50 cm⁻¹ raised to that, which understates the entropy of what is loosely bound.", "°C": [200, 300, 400], "forward": {"rev-vdW-DF2_zero_point_change_to_the_top_eV": 0.02, "rev-vdW-DF2_prefactor_over_the_top_at_300_°C_per_s": "5.2e+12", "log10_rate_constant_per_s": {"rev-vdW-DF2": [-26.8, -19.9, -15.0], "r²SCAN+rVV10": [-29.2, -21.9, -16.7], "optB88-vdW": [-26.4, -19.6, -14.7], "RPBE": [-27.2, -20.2, -15.3], "range": [2.8, 2.3, 2.0], "range_without_RPBE": [2.8, 2.3, 2.0]}}, "backward": {"rev-vdW-DF2_zero_point_change_to_the_top_eV": -0.07, "rev-vdW-DF2_prefactor_over_the_top_at_300_°C_per_s": "3.3e+13", "log10_rate_constant_per_s": {"rev-vdW-DF2": [-1.2, 1.5, 3.3], "r²SCAN+rVV10": [-2.7, 0.2, 2.2], "optB88-vdW": [-0.7, 1.8, 3.6], "RPBE": [0.2, 2.6, 4.3], "range": [2.9, 2.4, 2.1], "range_without_RPBE": [2.0, 1.6, 1.4]}}}, "in_rev-vdW-DF2": {"apart": {"Mo(Cp)*": "Mo to 3 Mo and 3 Si", "H*": "H to 2 Mo", "Mo*": "Mo to 3 Mo and 3 Si", "CpH*": "C to 1 Mo (×2); C to 1 Si (×2)"}, "along_the_path": {"before": {"eV_against_the_top_on_the_structures_mesh": -3.54, "parting_Mo1–C10_Å": 2.32, "forming_C2–H12_Å": 2.38, "bonded": "Mo to 3 Mo and 3 Si; H to 1 Mo"}, "top": {"eV_against_the_top_on_the_structures_mesh": 0.0, "parting_Mo1–C10_Å": 3.1, "forming_C2–H12_Å": 1.1, "bonded": "Mo to 3 Mo and 3 Si; C to 1 Si; C to 1 Mo"}, "after": {"eV_against_the_top_on_the_structures_mesh": -0.14, "parting_Mo1–C10_Å": 3.96, "forming_C2–H12_Å": 1.13, "bonded": "Mo to 3 Mo and 3 Si; C to 1 Si; C to 1 Mo"}}, "at_the_top": {"bonds_to_the_slab_Å": {"Mo1–Si(s)": [2.35, 2.39, 2.52], "Mo1–Mo(s)": [2.65, 2.97, 3.28], "C4–Si(s)": [1.98], "C6–Mo(s)": [2.49]}, "own_bonds_Å": {"C2–C4": 1.54, "C4–C6": 1.51, "C6–C8": 1.46, "C2–C10": 1.52, "C8–C10": 1.38}, "bader_charge_e": -0.71, "bader_charges_e": {"Mo1": 0.06, "C2": 0.04, "C4": -0.51, "C6": -0.23, "C8": -0.08, "C10": -0.12}, "work_function_eV": {"clean": 4.92, "with_it": 4.1}, "d_band_centre_of_the_bonded_atoms_when_clean_eV": -0.34, "largest_move_of_a_slab_atom_Å": 0.21, "wavenumbers_cm-1": "66i 69 99 106 136 179 208 213 265 426 482 639 674 735 786 879 896 907 937 967 999 1011 1076 1117 1178 1205 1253 1328 1422 1460 2839 2951 2989 3001 3060 3089", "structure_Å": "Mo1 0.00 0.00 0.73; C2 0.43 2.59 3.06; H3 0.57 3.21 3.97; C4 0.83 3.37 1.79; H5 0.56 4.43 1.76; C6 2.30 3.09 1.55; H7 3.03 3.90 1.65; C8 2.55 1.87 2.31; H9 3.51 1.34 2.31; C10 1.45 1.47 3.04; H11 1.45 0.63 3.73; H12 -0.63 2.27 3.05; Mo(s) 0.36 0.89 -2.08; Si(s) -1.39 -0.90 -0.99; Mo(s) -2.20 1.73 -0.97; Mo(s) 1.36 -1.57 -0.91; Si(s) 2.03 0.86 -0.07; Si(s) 0.08 2.46 0.20; Mo(s) 2.48 3.15 -0.93"}}, "run_times": ["a search for a fragment's poses with the learned potential PET-MAD (65 atoms): 369 s on 16 vCPUs (Intel Xeon).", "a search for a step's saddles with the learned potential PET-MAD (66 atoms): 2,749 s on 16 vCPUs (AMD EPYC).", "rev-vdW-DF2 search for a saddle and its ends in our DFT code, with the learned potential PET-MAD choosing the steps (66 atoms): 1,099 s on 16 vCPUs (Intel Xeon).", "rev-vdW-DF2 relaxation of a slab in our DFT code (54 atoms): 20 s on 16 vCPUs (AMD EPYC).", "rev-vdW-DF2 single point on a slab in our DFT code, with a search for lower electronic states, 3 runs (54 to 66 atoms): 17 to 278 s each on 16 vCPUs (AMD EPYC, Intel Xeon).", "r²SCAN+rVV10 single point on a slab in our DFT code, with a search for lower electronic states, 2 runs (54 to 66 atoms): 51 to 104 s each on 16 vCPUs (AMD EPYC, Intel Xeon).", "optB88-vdW single point on a slab in our DFT code, with a search for lower electronic states, 2 runs (54 to 66 atoms): 37 to 41 s each on 16 vCPUs (AMD EPYC, Intel Xeon).", "RPBE single point on a slab in our DFT code, with a search for lower electronic states, 2 runs (54 to 66 atoms): 41 to 130 s each on 16 vCPUs (Intel Xeon).", "searches for saddles and their ends with a learned potential, and not DFT (66 atoms): 41 s on one shared H100.", "rev-vdW-DF2 force constants of an adsorbate by finite differences in our DFT code, 2 runs (66 atoms): 327 to 481 s each on 16 vCPUs (AMD EPYC, Intel Xeon)."]}